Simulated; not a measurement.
{"formula": "V2IrC", "space_group": "P6_3/mmc", "property": "Bader charges", "method": {"name": "r²SCAN, with Bader's analysis of the density", "program": "our DFT code", "known_error": "In our tests on over 100 crystals, our DFT code's and VASP's mean charges of an element differed by 0.01 e in the median, and by about 0.3 e at most, in perchlorates, where our DFT code's match a calculation with all the electrons."}, "notes": ["A Bader charge is not an oxidation state: in a salt it's usually smaller, and in an alloy it also counts how the atoms share the space.", "Our own script averages the atoms' charges, and gives any maximum of the density on a bond between two like atoms of a non-metal or metalloid to those atoms.", "Electrons between the atoms, as in an electride, count as an atom's unless the density has a maximum there.", "The values leave out spin–orbit coupling."], "values": {"mean_charges_e": {"V": 1.37, "Ir": -1.0, "C": -1.74}, "mean_basin_volumes_Å3": {"V": 8.4, "Ir": 18.9, "C": 9.9}}, "structure": {"cell": {"a": 2.842, "c": 13.015}, "sites": [["V", "4f", "1/3", "2/3", 0.5873], ["Ir", "2c", "1/3", "2/3", 0.25], ["C", "2a", 0, 0, 0]], "relaxed_in": "r²SCAN", "starting_structure": "a calculated one, made by putting other elements into a structure from the Materials Project or the Crystallography Open Database and relaxing it with the learned potential PET-OMat"}, "ground_state": {"method": "r²SCAN", "program": "our DFT code", "energy_above_hull_meV_per_atom": 10, "magnetic_order": "none"}, "run_times": {"this_property": ["Our DFT code, r²SCAN single point with Bader charges (8 atoms, 1,156 k-points): 17 s on 4 vCPUs (AMD EPYC)."]}}